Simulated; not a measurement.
{"formula": "SrTe", "space_group": "Fm-3m", "property": "an insulator's quasiparticle gap, as photoemission measures it", "method": {"name": "G₀W₀, starting from the crystal as relaxed in r²SCAN+rVV10", "program": "dft", "settings": {"start": "PBE"}, "as_run": ["G₀W₀ from PBE, by the DFT code, on the structure that r²SCAN+rVV10 relaxed in the DFT code, with the screening's full dependence on frequency and without spin–orbit coupling or phonons."], "by_quantity": ["band gap, least direct gap: G₀W₀ from PBE"], "in_general": "One step of many-body perturbation theory corrects a starting functional's band edges for screened exchange and correlation. Excitons, phonons and spin–orbit coupling, which usually lower absorption edges, are left out. Started from r²SCAN it averaged 0.1 eV above 24 simple solids' measured gaps, and started from HSE06 0.3, scattering by 0.2. From r²SCAN, shallow filled d levels left gaps too narrow, by 1.4 eV in CuCl and 0.5 in ZnO, probably partly because our basis is incomplete. The DFT code calculates the quasiparticle levels. Our own scripts extrapolate them in plane waves and k-points, interpolate the corrections onto the crystal's denser bands, and for heavy atoms may estimate spin–orbit coupling from its effect in r²SCAN.", "caveats": ["One step of GW depends on its start. From PBE it usually leaves gaps too narrow, most with shallow filled d levels, or where it more than doubles PBE's gap."]}, "notes": ["G₀W₀ from PBE, by the DFT code, on the structure that r²SCAN+rVV10 relaxed in the DFT code, with the screening's full dependence on frequency and without spin–orbit coupling or phonons."], "values": {"band_gap_by_G₀W₀_from_PBE_in_eV": 3.07, "least_direct_gap_by_G₀W₀_from_PBE_in_eV": 3.86, "excess_of_the_least_direct_gap_over_the_band_gap_by_G₀W₀_from_PBE_in_eV": 0.79}, "structure": {"cell": {"a": 6.666}, "sites": [["Sr", "4a", 0, 0, 0], ["Te", "4b", 0.5, 0.5, 0.5]], "relaxed_in": "r²SCAN+rVV10", "starting_structure": "a calculated one from the Materials Project"}, "notes_on_the_results": {"notes": ["Band gap by G₀W₀: 3.07 eV, indirect, from Γ to X. The least direct gap is 3.86 eV, at X.", "In PBE, G₀W₀'s two edge states lie 1.72 eV apart. With bare exact exchange in place of PBE's exchange and correlation they would lie 7.7 eV apart, so screening takes back 4.6 eV. The quasiparticles' weights Z are 0.77 at the top and 0.79 at the bottom.", "Convergence: 64 k-points, with the screening and the empty bands cut off at 100 eV, give an unconverged 2.79 eV. Extrapolating the mesh, from 27 and 64 points, changes that by +0.06 eV. Extrapolating the basis, by runs with harder PAW files and cutoffs of up to 400 eV on a coarser mesh, and by a remainder that is fitted to higher cutoffs in small cells, changes it by +0.22 eV. The numerical error is about ±0.07 eV, mostly from the k-mesh.", "Spin–orbit coupling narrows r²SCAN's gap by 0.27 eV."], "on_the_method": {"caveats": ["The numerical error is about ±0.07 eV, mostly from the k-mesh."], "uncertainty_of_the_calculation": {"band gap": "0.07 eV"}}}, "run_times": {"this_calculation": ["G₀W₀@PBE quasiparticle energies with their ground state, 6 runs (2 atoms): from 3 s (2×2×2 k-mesh, 181 bands, 100 eV screening cutoff) to 3.2 min (2×2×2 k-mesh, 1,358 bands, 400 eV screening cutoff) on 4 vCPUs (Intel Xeon), summing to 4.2 min.", "r²SCAN+rVV10 single point with band energies (2 atoms, 5×5×5 k-mesh, bands at 7 k-points): 5 s on 4 vCPUs (Intel Xeon Platinum 8175M).", "r²SCAN single point, 2 runs (2 atoms): 1 s (8×8×8 k-mesh) and 2 s (5×5×5 k-mesh) on 4 vCPUs (AMD EPYC).", "r²SCAN single point with band energies, 3 runs (2 atoms, 5×5×5 k-mesh): from 1 s (bands at 12 k-points) to 2 s (bands at 47 k-points) on 4 vCPUs, summing to 4 s.", "r²SCAN+SOC single point with band energies (2 atoms, 5×5×5 k-mesh, with a search for the band edges over many further k-points): 9 s on 4 vCPUs (AMD EPYC).", "Together these used 18 vCPU-minutes."]}}